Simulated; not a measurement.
{"material": "Ia-3 Y₂O₃(110) on Im-3m W(110)", "what": "A dielectric film's permittivity, and the inverse capacitance of its ideal interface, calculated in r²SCAN+rVV10", "check_against_measurements": "The interface capacitance from this method failed its check against measurements, so it is only an ideal, abrupt interface's and shouldn't be taken for a real device's. On six measured capacitors it did worse than guessing, being about 60 m²/F too low for two of amorphous Al₂O₃, for which sapphire stood in, and from 7 too low to 9 too high for the others. The permittivities were far better than guessing, but also missed the bars that were set beforehand: the static one through a few crystals with soft modes, and the electronic one narrowly.", "cell": {"method": "Both lattices are from r²SCAN+rVV10 in VASP, and the electrode is strained to fit the film. This is the pair's smallest fit, whose faces needn't be those that would grow. The learned potential PET-MAD, with D3's dispersion, relaxed 32 placings and chose the endings and how the two lie. r²SCAN+rVV10 in our DFT code then relaxed the stack to 0.01 eV/Å, within any symmetry that it nearly had, and with the electrode's last 3 Å held where that potential left it. The DFT runs have no spin. It wasn't searched for unstable modes, and nothing tests whether the two would react.", "film": {"bulk_lattice_lengths_A": [10.585, 10.585, 10.585], "atoms": 140, "thickness_between_outer_atoms_A": 24.9, "plane_at_the_interface_before_relaxing": "4 O and 3 Y"}, "electrode": {"bulk_lattice_lengths_A": [3.159, 3.159, 3.159], "atoms": 60, "thickness_between_outer_atoms_A": 9.7, "plane_at_the_interface_before_relaxing": "12 W", "strain_in_the_plane": "−3.3% and −3.3%"}, "shortest_distance_across": "1.85 Å, from the electrode's W to the film's O"}, "definitions": "The permittivity is along the film's normal. For a film of thickness t, 1/C per area is t/(ε ε₀) plus this one interface's inverse capacitance, and a capacitor's other interface adds its own. t counts from where the film would begin if all its atoms had the density of its middle, and each Å by which that plane is moved into the film adds 11.29/ε m²/F. A negative value only means that the film acts thinner than t. The added oxide thickness is the same quantity in Å of SiO₂. The electrode's imperfect screening is included. A small part of that, the Fermi level's rise within its bands, was worked out from its levels outside the program. Here t counts from 1.23 Å above the electrode's highest atom. Our DFT code's own output counts t from the input's dielectric_boundary, midway between the two sides, and lacks that small part, so it prints another value.", "with_relaxed_ions": {"method": "r²SCAN+rVV10, on 3×3 k-points with 0.15 eV of Gaussian smearing. A charged sheet over the film draws in 3×10¹² holes per cm², and the values come from a straight line through the potential's change in the film. The ions relax in its field, at 0 K, with the film free along its normal and in shear but clamped in its plane. Constant forces cancel those that the first relaxation left. Electrons were tried first, with frozen ions, and gave no value.", "program": "Our DFT code (PAW, 500 eV)", "known_error": "The permittivity was a median of 4% from measurements at room temperature, on 39 crystals, but four of the five measured above 30 came out 18 to 110% too high. The inverse capacitance failed its check, and in trials on about 40 stacks a thicker film, a tighter relaxation or an electrode's finer k-mesh moved it by up to 0.8 m²/F, but for one that then fell into another structure. Along one direction, this crystal's permittivity was 16% too high in a stack and 16% in the bulk.", "errors_from_the_lines_bend_and_any_leak_alone": {"permittivity": 0.06, "inverse_capacitance_m2_per_F": 0.06}, "static_permittivity": 12.5, "inverse_interface_capacitance_m2_per_F": -0.1, "added_oxide_thickness_A": 0.0}, "with_frozen_ions": {"method": "r²SCAN+rVV10, on 3×3 k-points with 0.15 eV of Gaussian smearing. A charged sheet over the film draws in 3×10¹² holes per cm², and the values come from a straight line through the potential's change in the film. The ions are frozen. Electrons were tried first, with frozen ions, and gave no value.", "program": "Our DFT code (PAW, 500 eV)", "known_error": "The permittivity was 5% too high on average, against 36 measured crystals. This inverse capacitance wasn't compared with measurements. A k-mesh twice as fine moved it by up to 0.3 m²/F on ten electrodes. VASP repeated it within 0.5 on five of the six stacks that had a value in both codes.", "errors_from_the_lines_bend_and_any_leak_alone": {"permittivity": 0.005, "inverse_capacitance_m2_per_F": 0.05}, "electronic_permittivity": 3.78, "inverse_interface_capacitance_m2_per_F": 0.2, "added_oxide_thickness_A": 0.1}, "bulk_crystal": {"method": "The dielectric response of the film's bulk crystal in r²SCAN+rVV10, along the film's normal, at 0 K and in a fixed cell", "program": "our DFT code", "known_error": "Against measurements, the electronic value was 5% too high on average (41 crystals). The static one was a median of 5% off (43), but up to 60% too high where a mode is soft, and over three times too high in rutile.", "pressure_at_this_lattice_GPa": -0.1, "static_permittivity": 12.5, "electronic_permittivity": 3.78}, "structure": {"about": "As relaxed above. The first 140 atoms are the film's.", "cell_in_the_plane_A": [[9.167, 0.0], [-3.056, 8.643]], "symbols": "Y O O O Y Y O O O Y O Y O O Y Y O O Y O Y O O O Y Y O O O Y O Y O O Y Y O O Y O Y O O O Y Y O O O Y O Y O O Y Y O O Y O Y O O O Y Y O O O Y O Y O O Y Y O O Y O Y O O O Y Y O O O Y O Y O O Y Y O O Y O Y O O O Y Y O O O Y O Y O O Y Y O O Y O Y O O O Y Y O O O Y O Y O O Y Y O O Y O W W W W W W W W W W W W W W W W W W W W W W W W W W W W W W W W W W W W W W W W W W W W W W W W W W W W W W W W W W W W", "positions_A": "7.82 0.81 42.25; 2.34 3.69 42.29; -0.98 5.14 42.31; 0.85 0.81 42.22; -1.75 7.25 42.06; 4.33 2.94 42.05; 0.36 7.59 41.92; 5.09 7.40 41.98; 5.66 1.20 42.10; 1.18 5.51 41.88; 5.33 4.22 40.69; 1.31 2.29 40.69; 8.14 2.08 40.56; 2.55 6.59 40.40; 1.54 8.60 40.44; 7.59 4.30 40.36; 3.53 2.01 40.29; -2.12 6.49 40.04; 4.72 6.33 40.08; 0.66 4.41 40.03; 4.76 3.08 38.67; 0.46 7.57 38.63; 0.99 1.29 38.66; 5.62 0.94 38.55; 7.82 1.36 38.44; 1.69 5.69 38.46; 5.09 7.79 38.38; 6.93 3.51 38.30; 3.89 5.11 38.29; -1.74 7.72 38.22; 0.83 4.32 36.92; 4.37 0.13 36.86; 3.76 2.39 36.83; 6.82 6.17 36.68; 1.51 2.17 36.61; 4.56 6.48 36.59; 2.31 6.79 36.51; 8.43 1.93 36.36; -1.35 4.19 36.35; 2.17 0.01 36.28; 1.70 5.26 34.97; 5.23 7.83 34.89; 5.23 0.80 34.88; 4.03 5.17 34.80; 4.36 2.95 34.72; -1.75 7.29 34.73; 6.56 3.38 34.65; 2.04 3.06 34.58; -0.50 5.40 34.56; 7.42 1.22 34.48; -0.75 8.56 33.17; 4.36 6.62 33.10; 2.04 6.44 33.09; -0.50 2.30 32.94; -1.55 4.32 32.86; 4.56 0.00 32.86; 6.56 6.34 32.77; 4.03 2.20 32.62; 1.70 2.02 32.62; 6.82 0.09 32.54; -1.35 7.42 31.23; 6.56 3.24 31.15; 4.03 5.58 31.14; -0.50 5.26 31.07; 1.70 5.68 30.98; 7.82 1.36 30.99; 2.04 3.47 30.91; 0.84 7.84 30.83; 0.84 0.81 30.82; 4.36 3.38 30.74; 3.89 8.64 29.44; 7.42 4.46 29.36; -2.35 6.72 29.35; 3.76 1.84 29.20; 4.56 6.48 29.11; 1.51 2.16 29.12; -0.75 2.48 29.04; 2.31 6.25 28.88; 1.70 8.50 28.87; 5.23 4.33 28.79; 7.82 0.94 27.49; 2.18 3.52 27.41; -0.88 5.13 27.40; 0.97 0.85 27.33; -1.75 7.28 27.24; 4.36 2.96 27.24; 0.45 7.70 27.16; 5.09 7.38 27.08; 5.61 1.08 27.08; 1.31 5.54 27.00; 5.35 4.24 25.69; 1.31 2.30 25.62; 8.15 2.13 25.63; 2.56 6.62 25.45; 4.55 0.00 25.37; -1.55 4.32 25.38; 3.51 2.02 25.29; -2.09 6.52 25.14; 4.76 6.34 25.12; 0.70 4.41 25.05; 4.75 3.10 23.74; 0.45 7.55 23.67; 0.97 1.27 23.66; 5.60 0.94 23.58; 7.80 1.35 23.54; 1.71 5.68 23.50; 5.10 7.78 23.40; 6.95 3.53 23.36; 3.91 5.13 23.31; -1.75 7.70 23.25; 0.84 4.31 21.94; 4.34 0.13 21.87; 3.76 2.39 21.86; 6.82 6.17 21.68; 1.49 2.15 21.61; 4.57 6.48 21.61; 2.33 6.81 21.58; 8.37 1.90 21.46; -1.35 4.18 21.42; -0.92 8.63 21.33; 1.75 5.29 20.00; 5.21 7.78 19.70; 5.19 0.83 19.92; 4.11 5.13 19.84; 4.37 2.93 19.73; -1.72 7.28 19.70; 6.55 3.43 19.71; 2.15 3.10 19.64; -0.46 5.41 19.58; 7.40 1.21 19.58; 2.38 0.04 18.46; 4.39 6.44 18.09; 2.33 6.75 18.49; -0.32 2.39 18.56; -1.40 4.16 18.02; 1.43 8.60 17.95; 6.72 6.26 17.63; 3.89 2.20 17.45; 1.61 1.93 17.83; 6.49 1.20 17.42; 1.87 7.94 6.00; 2.39 6.49 8.22; 1.87 7.93 10.52; 2.38 6.48 12.78; 1.88 7.91 14.96; 4.42 7.22 6.00; 4.93 5.77 8.22; 4.42 7.21 10.51; 4.95 5.77 12.80; 4.44 7.22 14.97; -2.20 6.50 6.00; -1.69 5.05 8.22; -2.20 6.49 10.51; -1.69 5.06 12.81; -2.25 6.48 15.72; 0.35 5.78 6.00; 0.86 4.33 8.22; 0.35 5.77 10.51; 0.86 4.34 12.78; 0.31 5.76 15.06; 2.89 5.06 6.00; 3.40 3.61 8.22; 2.90 5.05 10.51; 3.40 3.61 12.81; 2.91 5.06 15.04; 5.44 4.34 6.00; 5.95 2.89 8.22; 5.44 4.33 10.52; 5.93 2.87 12.85; 5.46 4.32 15.02; -1.18 3.61 6.00; -0.67 2.17 8.22; -1.18 3.61 10.52; -0.70 2.15 12.79; -1.20 3.62 14.99; 1.36 2.89 6.00; 1.88 1.45 8.22; 1.37 2.89 10.52; 1.90 1.45 12.80; 1.36 2.93 14.96; 3.91 2.17 6.00; 4.42 0.73 8.22; 3.92 2.17 10.52; 4.44 0.75 12.85; 3.90 2.21 15.52; 6.46 1.45 6.00; 6.97 0.01 8.22; 6.45 1.45 10.52; 6.97 0.02 12.78; 6.50 1.39 15.57; -0.16 0.73 6.00; -2.71 7.93 8.22; -0.16 0.73 10.51; -2.70 7.92 12.80; -0.13 0.71 15.00; 2.38 0.01 6.00; -0.16 7.21 8.22; 2.39 0.01 10.52; -0.18 7.21 12.81; -0.67 8.59 15.04"}, "run_times": ["structure search with the learned potential PET-MAD and D3 (200 atoms): 399 s on 16 vCPUs (AMD EPYC).", "r²SCAN+rVV10 relaxation of the stack in our DFT code (200 atoms): 976 s on 32 vCPUs (AMD EPYC).", "r²SCAN+rVV10 gating of the stack with frozen ions in our DFT code, 2 runs (200 atoms): 806 to 862 s each on 32 vCPUs (AMD EPYC).", "r²SCAN+rVV10 gating of the stack with relaxed ions in our DFT code (200 atoms): 3,093 s on 60 vCPUs (Intel Xeon).", "r²SCAN+rVV10 dielectric response of the bulk crystal in our DFT code (40 atoms): 96 s on 32 vCPUs (AMD EPYC)."]}